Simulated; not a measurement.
{"formula": "SrLaCo2Si2", "space_group": "P4mm", "property": "orbital make-up of the electronic states", "method": {"name": "r²SCAN, with Löwdin's projections of the states", "program": "our DFT code", "known_error": "In our tests on 61 crystals, our DFT code and VASP agreed within 0.05 eV on a centre and 1 point on a share nine times in ten, but another choice of orbitals often changes a share by 10 to 60% of itself, and typically moves a centre by 0.1 eV, or by 0.3 for an early metal's d and 0.7 for a metal's p."}, "notes": ["Our DFT code projects the states on free atoms' orbitals, made orthogonal by Löwdin's method, and our own script averages over energy, so counts and shares are approximate.", "A shell's centre is the mean energy of the middle 80% of its filled states, over all its element's atoms, and its marks are the means around their 10% and 90% points. Its count includes its share of the bonds, so a formally empty shell has one too.", "Energies are from the Fermi level, and states are counted down to −12 eV, or −17 for La 5d and Si 3p. A shell may have gaps between its marks, so its centre is a mean and needn't be a level. Weight in a distant band can pull a mark far out, and the centre too.", "Densities of states are of both spins, and are converged to about 5%, except beside narrow peaks and in dips. Those at the Fermi level are averaged over about 0.1 eV, so beside a steep edge they take in its tail.", "The rest of the states lies in shells that aren't named, such as most elements' outer s, or in no orbital, as between the atoms. Most metals' empty p shells aren't projected on, so their neighbours' counts and shares take in part of that weight.", "The empty d shell of Sr is projected on for the shares, and not for the counts.", "The d shells of Sr and La are wide enough to take in part of the neighbours' states, so their weight in the filled states and at the Fermi level can be too high.", "The f shell of La is empty in the free atom, so its count is mixed in from other states, and its weight in the filled states and at the Fermi level depends much on the projection.", "The remaining notes are on the crystal's structure and ground state.", "r²SCAN puts the magnetic metals Cr, Fe and Co too low in energy beside many of their compounds, so one that has been made can seem unstable, most of all where that element is among its competing phases."], "caution": "The crystal's structure or ground state is in some doubt; see the notes after the results.", "values": {"filled_shells": {"La 5d": {"electrons_per_atom": 2.3, "centre_eV": -1.94, "lower_mark_eV": -6.1, "upper_mark_eV": -0.3}, "La 4f": {"electrons_per_atom": 0.2, "centre_eV": -1.73, "lower_mark_eV": -4.9, "upper_mark_eV": -0.2}, "Co 3d": {"electrons_per_atom": 8.0, "centre_eV": -2.07, "lower_mark_eV": -3.7, "upper_mark_eV": -0.9}, "Si 3p": {"electrons_per_atom": 3.1, "centre_eV": -3.06, "lower_mark_eV": -4.7, "upper_mark_eV": -0.9}}, "states_at_the_fermi_level_per_eV_per_atom": 0.63, "mean_states_per_eV_per_atom_in_ranges_from_the_fermi_level": {"−1.5 to 0 eV": 0.97, "−0.3 to 0 eV": 0.5, "0 to 0.3 eV": 0.63, "0 to 1.5 eV": 0.83}, "shares_at_the_fermi_level_percent": {"La 5d": 31, "Co 3d": 28, "Sr 4d": 19, "Si 3p": 12, "La 4f": 2, "the rest": 9}, "states_at_the_fermi_level_per_eV_per_atom_of_its_element": {"Sr 4d": 0.71, "La 5d": 1.16, "La 4f": 0.067, "Co 3d": 0.53, "Si 3p": 0.23}}, "structure": {"cell": {"a": 3.881, "c": 8.866}, "sites": [["Sr", "1a", 0, 0, 0], ["La", "1b", 0.5, 0.5, 0.4082], ["Co", "2c", 0.5, 0, 0.6925], ["Si", "1a", 0, 0, 0.5634], ["Si", "1b", 0.5, 0.5, 0.822]], "relaxed_in": "r²SCAN", "starting_structure": "a calculated one from the Open Quantum Materials Database"}, "ground_state": {"method": "r²SCAN", "program": "our DFT code", "energy_above_hull_meV_per_atom": 43, "magnetic_order": "none"}, "notes_on_the_results": {"notes": ["Within 1.5 eV of the Fermi level the density of states, per eV and atom and averaged over about 0.1 eV, is highest (1.92) at −1.25 eV. It stays above half of that from −1.78 to −1.02 eV, which reaches beyond those 1.5 eV. Within 1.5 eV of the Fermi level it is lowest (0.34) at +0.30 eV.", "The remaining notes are on the crystal's structure and ground state.", "The crystal's relaxation moved far from the starting structure."]}, "run_times": {"this_property": ["Our DFT code, r²SCAN single point with density of states, 2 runs (6 atoms, 324 k-points, 2,312-point k-mesh for the density of states): 89 s each on 4 vCPUs (Intel Xeon).", "Of these, the runs added for the analysis of the shells (methods run: r²SCAN) used 5.9 vCPU-minutes.", "Of these, the runs added for the analysis of the Fermi level (methods run: r²SCAN) used 5.9 vCPU-minutes.", "A calculation may also rest on runs that weren't added for it."]}}